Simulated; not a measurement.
{"series": "Capture at the (+1/0) level of Al_In in bixbyite In₂O₃, alone and with a neighbouring defect", "what_changes": "the neighbour", "about": "These values are gathered from the members' own records, and the series may have further members that aren't given here. A pair of members is compared in the methods that have both. The methods disagree on it if two put it in opposite orders, each by more than any stated margin, and it's otherwise too close to tell if one is within that margin. Signs are counted likewise. A percentage is null where the mean size is within the margin. Agreement between methods doesn't show that they're right.", "quantities": [{"quantity": "the level above the valence band, in eV", "methods_and_checks": ["DFT, in supercells of 120 to 224 sites, with the screened hybrid HSE06, r²SCAN with 1/ε∞ of exact exchange (DD-r²SCAN), the middle-range hybrid HISS and plain r²SCAN. Each has its own band edges and its own curves, along the line between the two charges' minima. A small v is a vacancy. HSE06's levels passed their lab check, missing 55 measured ones, mostly in Si, Ge and GaN, by 0.13 eV on average (10% of the gap), while HISS's and r²SCAN's failed it. HSE06's differences within a host missed by 0.14 eV, nearly their own mean size, its only three in oxides were about 0.4 eV too shallow, and no gate oxide or silicon nitride was checked."], "members": [{"member": "Al_In–Al_In", "note": "It lies on site 1 of In's 2 kinds (6 O at a mean 2.18 Å in the crystal) and site 2 of In's 2 kinds (6 O at a mean 2.19 Å in the crystal). Its own record has further notes.", "HSE06": 0.78, "DD-r²SCAN": 1.34, "HISS": 1.3}, {"member": "Al_In–Zn_In", "note": "It lies on site 1 of In's 2 kinds (6 O at a mean 2.18 Å in the crystal) and site 2 of In's 2 kinds (6 O at a mean 2.19 Å in the crystal). Its own record has further notes. The search for starts, in HSE06 or r²SCAN, met a state well under its own lowest Al_In–Zn_In(+1), at this charge or another, in which the host had rearranged further or another defect had formed. That state wasn't taken as a start.", "HSE06": 0.65, "DD-r²SCAN": 1.22, "HISS": 1.19}, {"member": "Al_In–Ga_In", "note": "It lies on site 1 of In's 2 kinds (6 O at a mean 2.18 Å in the crystal) and site 2 of In's 2 kinds (6 O at a mean 2.19 Å in the crystal). Its own record has further notes.", "HSE06": 0.67, "DD-r²SCAN": 1.24, "HISS": 1.21, "r²SCAN": 0.04}]}, {"quantity": "the mean of the two charges' relaxation energies, in eV", "methods_and_checks": ["DFT, in supercells of 120 to 224 sites, with the screened hybrid HSE06, r²SCAN with 1/ε∞ of exact exchange (DD-r²SCAN), the middle-range hybrid HISS and plain r²SCAN. Each has its own band edges and its own curves, along the line between the two charges' minima. A small v is a vacancy. These missed their lab check: 20 in HSE06, mostly in GaN, were too large by 0.17 eV on average (53% of their mean), as an offset and not a factor, though changes within a host were good to 28%."], "members": [{"member": "Al_In–Al_In", "note": "It lies on site 1 of In's 2 kinds (6 O at a mean 2.18 Å in the crystal) and site 2 of In's 2 kinds (6 O at a mean 2.19 Å in the crystal). Its own record has further notes. HSE06's and r²SCAN's rest on an extended curve.", "HSE06": 1.23, "DD-r²SCAN": 1.34, "HISS": 1.48}, {"member": "Al_In–Zn_In", "note": "It lies on site 1 of In's 2 kinds (6 O at a mean 2.18 Å in the crystal) and site 2 of In's 2 kinds (6 O at a mean 2.19 Å in the crystal). Its own record has further notes.", "HSE06": 0.94, "DD-r²SCAN": 1.16, "HISS": 1.34}, {"member": "Al_In–Ga_In", "note": "It lies on site 1 of In's 2 kinds (6 O at a mean 2.18 Å in the crystal) and site 2 of In's 2 kinds (6 O at a mean 2.19 Å in the crystal). Its own record has further notes. HSE06's, DD-r²SCAN's and r²SCAN's rest on an extended curve.", "HSE06": 1.18, "DD-r²SCAN": 1.37, "HISS": 1.44}]}, {"quantity": "the classical barrier to capturing an electron, in eV, where the level is in the gap and the curves give one under 2.5", "methods_and_checks": ["DFT, in supercells of 120 to 224 sites, with the screened hybrid HSE06, r²SCAN with 1/ε∞ of exact exchange (DD-r²SCAN), the middle-range hybrid HISS and plain r²SCAN. Each has its own band edges and its own curves, along the line between the two charges' minima. A small v is a vacancy. These missed their lab check: half of 16 in HSE06 were 0.12 to 2.3 eV where the measured activation energy is under 0.09, so a high one doesn't show that the real capture is slow."], "members": [{"member": "Al_In–Al_In", "note": "It lies on site 1 of In's 2 kinds (6 O at a mean 2.18 Å in the crystal) and site 2 of In's 2 kinds (6 O at a mean 2.19 Å in the crystal). Its own record has further notes.", "HSE06": 0.04, "HISS": 0.09, "r²SCAN": 0.05}, {"member": "Al_In–Zn_In", "note": "It lies on site 1 of In's 2 kinds (6 O at a mean 2.18 Å in the crystal) and site 2 of In's 2 kinds (6 O at a mean 2.19 Å in the crystal). Its own record has further notes. HSE06's, DD-r²SCAN's and HISS's rest on an extended curve."}, {"member": "Al_In–Ga_In", "note": "It lies on site 1 of In's 2 kinds (6 O at a mean 2.18 Å in the crystal) and site 2 of In's 2 kinds (6 O at a mean 2.19 Å in the crystal). Its own record has further notes."}]}, {"quantity": "the classical barrier to capturing a hole, in eV, where the level is in the gap and the curves give one under 2.5", "methods_and_checks": ["DFT, in supercells of 120 to 224 sites, with the screened hybrid HSE06, r²SCAN with 1/ε∞ of exact exchange (DD-r²SCAN), the middle-range hybrid HISS and plain r²SCAN. Each has its own band edges and its own curves, along the line between the two charges' minima. A small v is a vacancy. These missed their lab check: half of 16 in HSE06 were 0.12 to 2.3 eV where the measured activation energy is under 0.09, so a high one doesn't show that the real capture is slow."], "members": [{"member": "Al_In–Al_In", "note": "It lies on site 1 of In's 2 kinds (6 O at a mean 2.18 Å in the crystal) and site 2 of In's 2 kinds (6 O at a mean 2.19 Å in the crystal). Its own record has further notes. HSE06's, DD-r²SCAN's, HISS's and r²SCAN's rest on an extended curve.", "HSE06": 0.03, "DD-r²SCAN": 0.0, "HISS": 0.01}, {"member": "Al_In–Zn_In", "note": "It lies on site 1 of In's 2 kinds (6 O at a mean 2.18 Å in the crystal) and site 2 of In's 2 kinds (6 O at a mean 2.19 Å in the crystal). Its own record has further notes. HSE06's and DD-r²SCAN's rest on an extended curve.", "HSE06": 0.02, "DD-r²SCAN": 0.0, "HISS": 0.0}, {"member": "Al_In–Ga_In", "note": "It lies on site 1 of In's 2 kinds (6 O at a mean 2.18 Å in the crystal) and site 2 of In's 2 kinds (6 O at a mean 2.19 Å in the crystal). Its own record has further notes. HSE06's, DD-r²SCAN's, HISS's and r²SCAN's rest on an extended curve.", "HSE06": 0.06, "DD-r²SCAN": 0.0, "HISS": 0.02}]}]}